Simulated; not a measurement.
{"formula": "Ta2FeGa3", "space_group": "P6_3/mmc", "property": "magnetic moments under pressure", "method": {"name": "r²SCAN, from cells of slightly less and more volume with the shape and atoms relaxed, at 0 K", "program": "dft", "known_error": "In our tests of r²SCAN on three strongly magnetic metals, the net moment's fall with pressure was within 12% of the measured one in two of them, but three times too small in YFe₂, and in 29 crystals whose d ln m/d ln V was 1 or more, another meta-GGA found no magnetic order in half, and typically differed by a factor of two in the rest."}, "notes": ["The values leave out spin–orbit coupling.", "The remaining notes are on the crystal's structure and ground state.", "r²SCAN can give a metal moments that are too large, or that the real one lacks, and can choose the wrong order."], "structure": {"cell": {"a": 5.025, "c": 8.014}, "sites": [["Ta", "4f", "1/3", "2/3", 0.0643], ["Fe", "2a", 0, 0, 0], ["Ga", "6h", 0.8314, 0.6628, 0.25]], "relaxed_in": "r²SCAN", "starting_structure": "a calculated one from the Alexandria database"}, "values": {"log_moment_slope_with_log_volume": 1.26, "hydrostatic_bulk_modulus_GPa": 180}, "ground_state": {"method": "r²SCAN", "program": "dft", "energy_above_hull_meV_per_atom": 0, "magnetic_order": "antiferromagnetic"}, "notes_on_the_results": {"notes": ["With 2% less and more volume (steps of 0.02 in ln V), and the shape and atoms relaxed, in the same magnetic order, the pressure changes by +3.76 and −3.44 GPa, which is a bulk modulus of 180 GPa. Each 1% of volume changes a by 0.34% and c by 0.31%.", "The integral of the spin density's size, which is 0.50 μB per atom, changes by −2.55% when squeezed and by +2.48% when stretched, so d ln m/d ln V is 1.26."]}, "run_times": {"this_property": ["r²SCAN relaxation in a fixed cell, 5 runs (12 atoms, 600 k-points, spin-polarised): from 17 s (2 steps) to 31 s (3 steps) on 16 vCPUs, summing to 1.8 min."]}}